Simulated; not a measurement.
{"formula": "PtAgAu", "space_group": "C2/m", "property": "electric field gradients and quadrupole couplings", "method": {"name": "r²SCAN", "program": "dft", "known_error": "These runs use's own PAW data, which differ from the ground state's."}, "notes": ["The gradients are for atoms at rest. Vzz is the tensor's principal value of largest size. A coupling is the size of eQVzz/h, for the isotope's tabulated quadrupole moment Q (Stone, IAEA, INDC(NDS)-0833, 2021).", "Spin–orbit coupling is left out, which can move the gradients at and beside Pt and Au. In our tests it moved some heavy elements' by next to nothing, and Bi's in Bi₂Se₃ by over half.", "We haven't compared a gradient at Pt with measurement, so the known error doesn't cover it."], "caution": "Some of these results are doubtful; see the notes after them.", "values": {"sites": {"Pt": {"Vzz_1e21_V_per_m2": -1.91, "asymmetry": 0.35}, "Ag": {"Vzz_1e21_V_per_m2": 2.66, "asymmetry": 0.34}, "Au": {"Vzz_1e21_V_per_m2": -6.6, "asymmetry": 0.38, "Vzz_axis": "towards a neighbouring Pt", "isotope": "197Au", "quadrupole_coupling_size_MHz": 87.3, "highest_NQR_line_MHz": 44.7}}}, "structure": {"cell": {"a": 8.942, "b": 4.131, "c": 5.645, "beta": 107.5}, "sites": [["Pt", "4i", 0.166, 0, 0.0796], ["Ag", "4i", 0.4977, 0, 0.246], ["Au", "4i", 0.1689, 0, 0.5865]], "relaxed_in": "r²SCAN", "starting_structure": "a calculated one from the Alexandria database"}, "ground_state": {"method": "r²SCAN", "program": "dft", "energy_above_hull_meV_per_atom": 52, "magnetic_order": "none"}, "notes_on_the_results": {"notes": ["By Löwdin's projections in the DFT code, Au's d orbitals hold 9.75 electrons, and dxy + dx²−y² − (dxz + dyz)/2 − dz² is +0.03, with z along the axis of Vzz. These counts move charge from anions to cations, so they compare only between sites with like neighbours, and to about 0.03 electron. A positive imbalance makes Vzz more positive, but uneven p orbitals, which aren't counted, often outweigh it.", "The gradient at Pt is what is left of large parts that cancel.", "The gradient at Au is less sure than the known error says. Those of linear gold(I) were 11 to 38% too small, and those of square-planar gold(III) up to 1.9 mm/s off, most of all where the measured one is near zero.", "At Pt and Ag, a coarser mesh of k-points may change the gradient by up to a quarter, or by 0.04 × 10²¹ V/m² where it is small."]}, "run_times": {"this_property": ["r²SCAN single point with electric field gradients (6 atoms, 4,320 k-points): 72 s on 16 vCPUs (Intel Xeon).", "r²SCAN single point with electric field gradients on a coarser k-mesh as a check (6 atoms, 1,944 k-points): 29 s on 4 vCPUs (Intel Xeon).", "r²SCAN single point (6 atoms, 972 k-points): 53 s on 4 vCPUs (Intel Xeon).", "Together these used 25 vCPU-minutes."]}}